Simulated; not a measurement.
{"formula": "AsS2", "space_group": "P2_1", "property": "doping limits", "method": {"name": "r²SCAN+rVV10 supercells of the charged native defects, at one k-point, corrected for their size, and set against HSE06's band edges", "program": "VASP 6.6.1, with our DFT code for the band edges and the permittivity, and pydefect 0.10.1 for the correction", "known_error": "Where two crystals' limits differed by 0.75 eV or more, the one with the lower value had reached the higher measured carrier density in 26 of 26 p-type pairs, mostly against three oxides, and 36 of 47 n-type ones, and in wide gaps the limits can be too hopeful by 0.7 eV or more."}, "notes": ["A limit is the Fermi level at which the first of these native defects costs nothing, and says nothing of whether a dopant dissolves or is shallow.", "The remaining notes are on the crystal's structure and ground state.", "The gap in r²SCAN+rVV10 is typically 20 to 30% too narrow, by our tests."], "caution": "The crystal's structure or ground state is in some doubt; see the notes after the results.", "structure": {"cell": {"a": 7.154, "b": 10.007, "c": 7.922, "beta": 106.16}, "sites": [["As", "2a", 0.0355, 0, 0.3759], ["As", "2a", 0.1107, 0.5092, 0.1562], ["As", "2a", 0.2676, 0.2839, 0.9375], ["As", "2a", 0.4055, 0.2906, 0.4684], ["S", "2a", 0.0509, 0.2848, 0.6594], ["S", "2a", 0.0532, 0.2877, 0.1117], ["S", "2a", 0.237, 0.9742, 0.6592], ["S", "2a", 0.2693, 0.0007, 0.2194], ["S", "2a", 0.3186, 0.5054, 0.9783], ["S", "2a", 0.3191, 0.5065, 0.4359], ["S", "2a", 0.3616, 0.7885, 0.6858], ["S", "2a", 0.3957, 0.8154, 0.2457]], "relaxed_in": "r²SCAN+rVV10", "starting_structure": "a calculated one from the Materials Project"}, "values": {"host_band_gap_eV": 2.06, "p_type_limit_above_valence_band_eV": -0.1, "n_type_limit_below_conduction_band_eV": null, "growth_for_these_limits": "the only one that competing phases leave"}, "ground_state": {"method": "r²SCAN+rVV10", "program": "our DFT code", "energy_above_hull_meV_per_atom": 18, "magnetic_order": "none"}, "notes_on_the_results": {"notes": ["The limits are from vacancies of As and S; interstitial As and S; the antisites As on S and S on As. Of the sites of As and S, only three each were calculated. Net charges are in brackets, with any spin. The elements' usual charges are no guide here, so each is taken with its electrons paired at growing charges of both signs, up to one that is too great for it, and beyond 4 only as far as its ions' full charges lead. Unpaired electrons are tried where one of those states has a level for them. A listed state needn't be the defect's stable one anywhere in the gap, and at a high charge may include carriers that the host traps beside it. A defect that rebuilds its bonds in a way that wasn't calculated may cost less, which would make a limit too hopeful. The supercell has 72 atoms, and its images lie 10.0 Å apart. There, at one mean-value k-point, away from Γ, VASP relaxed 178 defect structures with PBEsol, and then, with r²SCAN+rVV10, each defect's best at each charge that it held. A relaxation stops, often at its first step in the second functional, once it is predicted to gain under 4 meV more in the first or 8 meV in the second, and that gain is counted. One that runs out of steps may have up to 50 meV left. The size correction (after Kumagai and Oba) uses a static permittivity of 7.4 to 13.7 by axis.", "Aligned by the mean electrostatic potential, HSE06's valence-band top lies 0.31 eV below r²SCAN+rVV10's, and its conduction-band bottom 0.31 eV above r²SCAN+rVV10's, whose gap is 1.43 eV with the supercell's settings. The chemical potentials are bounded by the crystal's competing phases, calculated in our DFT code with r²SCAN+rVV10 at 0 K. Any lower form of its own formula is ignored. These energies put the crystal 18 meV per atom above its competing phases of other formulas, which is within the functional's error, so it is taken as level with them, which narrows the chemical potentials' range or fixes them.", "p-type limit: −0.10 eV, counted from the valence-band top into the gap, and so inside the band. Only with the Fermi level there would As on S (3+) cost nothing. By HSE06's edges that is too near the edge to tell whether p-type doping is hindered. This is with chemical potentials, counted from the elements at 0 K, of −0.43 eV for As and 0.00 eV for S, in equilibrium with elemental S and solid As₂S₃ from the Materials Project.", "In that growth, with the Fermi level at the valence-band top, the formation energies, in the order in which the donors would pin it, are 0.29 eV for As on S (3+), 0.10 eV for S on As (+), 0.11 eV for the As vacancy (+), 0.32 eV for the S vacancy (2+), 0.57 eV for interstitial As (3+), 0.57 eV for the S vacancy (3+, spin 1/2), 0.39 eV for interstitial S (2+), 1.49 eV for As on S (5+), 0.98 eV for interstitial S (3+, spin 1/2), 1.59 eV for As on S (4+, spin 1/2), 1.71 eV for interstitial S (4+), 1.75 eV for the S vacancy (4+), 0.95 eV for As on S (2+, spin 1/2), 1.95 eV for interstitial As (4+, spin 1/2), 1.01 eV for interstitial As (2+, spin 1/2), 0.60 eV for interstitial As (+), 0.60 eV for As on S (+), 4.24 eV for As on S (7+) and 3.18 eV for interstitial As (5+). Where a defect costs more at a greater charge, by these energies it never takes that charge with the Fermi level in the gap. As on S (3+) has 3 S at 2.22 to 2.40 Å, where S had 1 S at 2.05 Å and 1 As at 2.33 Å, and lies 1.7 Å off the site.", "n-type limit: not settled, since the whole cell rearranged around one form of the As vacancy (5−), the S vacancy (4−), one form of interstitial S (4−), one form of As on S (3−), one form of S on As (3−) and S on As (5−), which might pin first. The structures that did settle put it at 0.15 eV or more, counted from the conduction-band bottom into the gap. With the Fermi level at that value, S on As (−) costs nothing. This is in the same growth.", "In that growth, with the Fermi level at the conduction-band bottom, the formation energies, in the order in which the acceptors would pin it, are −0.15 eV for S on As (−), −0.37 eV for the As vacancy (3−), −0.06 eV for As on S (−), 0.11 eV for S on As (3−), 0.29 eV for the S vacancy (2−), 0.30 eV for the As vacancy (2−, spin 1/2), 0.94 eV for the As vacancy (5−), 0.60 eV for S on As (2−, spin 1/2), 1.00 eV for As on S (3−), 0.36 eV for the As vacancy (−), 1.78 eV for interstitial S (4−), 0.54 eV for the S vacancy (−, spin 1/2), 1.37 eV for interstitial S (2−), 2.46 eV for interstitial As (3−), 2.28 eV for interstitial As (2−, spin 1/2), 1.37 eV for interstitial As (−) and 1.91 eV for interstitial S (−, spin 1/2). Where a defect costs more at a greater charge, by these energies it never takes that charge with the Fermi level in the gap. For a lower form of interstitial As (3−) and S on As (7−) there is only a rough estimate from PBEsol, by which each would pin the Fermi level later. S on As (−) has 2 S at 2.00 to 2.05 Å, where As had 3 S at 2.26 to 2.32 Å, and lies 0.4 Å off the site.", "The As vacancy (3+), the As vacancy (2+), As on S (6+), S on As (3+) and S on As (2+) are left out, since each doesn't hold that charge here, and takes electrons from the valence band or from distant atoms. The As vacancy (4−), interstitial S (3−) and As on S (2−) are left out, since each doesn't hold that charge here, and gives electrons to the conduction band or to distant atoms. Whether a defect holds a charge was tested only in PBEsol or r²SCAN, so a state that is left out might be held with the Fermi level between r²SCAN's band edge and HSE06's. The p-type limit lies beyond r²SCAN's own band edge, so such a state could pin the Fermi level sooner. A hole or an electron in a wide orbital that is made of a band's own states is taken to move with that band's edge from r²SCAN to HSE06. The formation energies above include that change, which is 0.62 eV for the S vacancy (4+), 0.62 eV for interstitial As (5+), 0.31 eV for interstitial As (2+, spin 1/2), 0.31 eV for interstitial As (4+, spin 1/2), 0.31 eV for interstitial S (3+, spin 1/2), 0.31 eV for As on S (2+, spin 1/2) and 0.31 eV for interstitial As (2−, spin 1/2).", "The remaining notes are on the crystal's structure and ground state.", "Only estimates put some other structures of this formula higher, so one may still be lower. They rest partly on a stored DFT result in ABINIT's r²SCAN, shifted by a fit to the scale of our DFT code's r²SCAN+rVV10, and partly on a structure that a learned potential relaxed, and DFT didn't."]}, "run_times": {"this_property": ["Our DFT code, r²SCAN single point (24 atoms, 20 k-points): 17 s on 4 vCPUs (AMD EPYC).", "Our DFT code, r²SCAN single point (24 atoms, 72 k-points): 19 s on 16 vCPUs (AMD EPYC).", "Our DFT code, r²SCAN single point with band energies, 2 runs (24 atoms): 12 s (40 k-points, bands at 4 k-points) and 29 s (20 k-points, bands at 69 k-points) on 16 vCPUs (AMD EPYC).", "Our DFT code, r²SCAN single point with band energies (24 atoms, 20 k-points, bands at 5 k-points): 25 s on 4 vCPUs (AMD EPYC).", "Our DFT code, HSE06 single point (24 atoms, 36 k-points): 2.6 min on 32 vCPUs (AMD EPYC).", "Our DFT code, r²SCAN DFPT Γ-point phonons, permittivity and Born charges with their ground state (24 atoms, 40 k-points, 40-point k-mesh for the density and further k-points of its own for the field's response): 3.9 min on 16 vCPUs (AMD EPYC).", "pydefect, finite-size charge corrections, 214 runs: 2 to 4 s each on 4 vCPUs, summing to 9.4 min.", "Its runs, timed or not, include those on the perfect crystal, and any on an element, but not those behind its hull of competing phases."]}}